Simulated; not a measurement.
{"material": "amorphous Si₃₃Ge₃₂Se₃₅", "family": "selector and phase-change alloys", "design": {"base": "Ge", "second": "Si", "second_percent": 33, "third": "Se", "third_percent": 35, "fourth": null, "fourth_percent": 0}, "nominal_atomic_percent": {"Ge": 32.0, "Se": 35.0, "Si": 33.0}, "method": "One cell of this glass, which learned potentials quenched from the melt and DFT then relaxed. One cell's values scatter about the glass's. The melts were cooled under a load, which was chosen to bring six trial glasses near their measured densities. So fast a quench leaves more disorder than a real glass has, and the composition may really crystallise or unmix. VASP then calculated the cells in r²SCAN+rVV10 at one k-point, without spin. A cell counts as relaxed if no force is over 0.15 eV/Å. A learned potential proposes how the ions follow a strain or a field, and directions in which it slides are pinned. That can leave one cell's modulus a fifth too high. The moduli are Voigt's averages, an upper bound. Neighbours are counted within 0.4 Å of the sum of their covalent radii but not across four-membered rings, and their means are over the atoms. The mean bond length averages each kind of bond's median. The formation energy is from the elements' crystals and molecules, whose runs had their own cutoff and k-meshes, with no correction. The electrons' responses are plain r²SCAN's. The spectrum is of independent electrons on a finer mesh, with the empty bands raised by HSE06's shift. Tauc's line is fitted where α is 100,000 to 400,000 per cm. The index is at 1550 nm, from that spectrum alone. The index leaves out the defects' absorption, below the Tauc gap or under 0.25 eV in r²SCAN. A nearly gapless cell's index can be a fifth from the others'.", "check_against_measurements": {"summary": "Against measurements on chalcogenide films and glasses, this method's mean error, and its root-mean-square error in a change, were: density 3% low and 4% (32 cases, and 1 with no value); Young's modulus 14% low and 20% (32 cases); index 7% high and 11% (18 cases); dielectric constant κ 4% high and 24% (8 cases, and 2 with no value); Tauc gap 22% low and 29% (27 cases). Over amorphous materials of all sorts, they were 1% high and 2% for 50 bond lengths, and 1% high and 13% for 53 coordination numbers. Between like materials the Tauc gap did no better than predicting no change. There were too few cases to judge dielectric constant κ. No formation energy or thermal conductivity was compared.", "properties": {"density": {"bar": "met", "least_change_taken_as_resolved": "10%"}, "Young's modulus": {"bar": "missed, with an error in a change of 20%, against a bar of 13% and 44% for predicting no change", "least_change_taken_as_resolved": "22%"}, "refractive index": {"bar": "missed, with an error in a change of 11%, against a bar of 3.5% and 22% for predicting no change", "least_change_taken_as_resolved": "13%"}, "mean bond length": {"bar": "missed, with an error in a change of 2.7% among films, against a bar of 2% and 22% for predicting no change", "least_change_taken_as_resolved": "4%"}, "mean coordination number": {"bar": "missed, with an error in a change of 13% (15% among films), against a bar of 10% and 69% for predicting no change", "least_change_taken_as_resolved": "17%"}}, "failed": {"Tauc gap, between like materials": "an error in a change of 29%, against a bar of 9% and 24% for predicting no change"}}, "atoms_in_the_cell": {"Ge": 32, "Se": 35, "Si": 33}, "density_g_per_cm3": 3.962, "youngs_modulus_gpa": 51.926, "mean_coordination": 3.3, "mean_bond_length_angstrom": 2.393, "formation_energy_ev_per_atom": -0.065, "bulk_modulus_gpa": 33.45, "shear_modulus_gpa": 20.916, "failures": [], "structure_from_the_learned_potential": {"cubic_cell_side_angstrom": 13.599, "positions_angstrom": {"Ge": [[7.513, 0.785, 7.842], [10.063, 7.184, 4.619], [11.388, 1.698, 5.879], [6.313, 0.519, 4.11], [11.463, 13.484, 9.481], [11.119, 2.233, 1.894], [7.182, 7.123, 2.061], [7.822, 7.993, 5.464], [7.008, 2.172, 2.355], [5.556, 10.553, 13.34], [1.768, 10.314, 0.145], [9.506, 6.792, 12.773], [6.873, 8.516, 9.917], [5.215, 1.886, 0.692], [7.403, 6.329, 7.37], [12.175, 12.202, 12.307], [8.977, 0.963, 1.413], [5.962, 12.089, 9.653], [7.174, 4.679, 2.807], [10.434, 11.005, 0.097], [9.118, 4.875, 4.304], [7.261, 9.34, 12.187], [3.73, 8.944, 13.16], [3.542, 7.772, 10.986], [10.642, 8.58, 0.5], [3.39, 0.362, 7.258], [11.028, 3.4, 4.097], [9.276, 8.34, 2.594], [13.405, 6.315, 12.279], [12.868, 0.735, 2.595], [6.255, 0.939, 12.31], [8.167, 10.599, 3.114]], "Se": [[11.26, 11.969, 7.254], [2.965, 13.019, 11.776], [11.471, 5.427, 7.099], [9.758, 4.932, 0.673], [4.476, 1.632, 5.409], [3.408, 9.661, 9.512], [9.096, 10.753, 11.719], [2.511, 4.376, 6.585], [3.949, 3.92, 0.594], [12.401, 7.061, 4.056], [8.504, 9.824, 6.915], [11.797, 2.953, 11.666], [2.78, 11.881, 3.991], [0.065, 0.081, 0.309], [5.239, 4.857, 4.209], [5.334, 2.139, 10.409], [6.137, 5.515, 12.202], [0.578, 7.167, 8.837], [8.655, 1.038, 12.63], [5.349, 5.539, 8.379], [0.058, 10.138, 11.965], [11.064, 2.243, 8.242], [8.271, 12.818, 9.478], [0.507, 8.998, 1.693], [0.31, 0.094, 9.699], [3.678, 7.557, 1.504], [8.348, 3.846, 10.271], [4.601, 8.378, 5.088], [8.989, 7.372, 9.095], [12.754, 10.874, 4.192], [2.377, 4.179, 10.365], [8.044, 4.119, 6.49], [1.282, 10.786, 7.16], [1.9, 5.409, 3.272], [0.023, 4.897, 0.585]], "Si": [[2.197, 12.717, 0.33], [9.592, 12.227, 2.019], [10.277, 13.259, 5.491], [13.095, 5.138, 8.668], [11.673, 3.806, 0.196], [5.315, 8.465, 2.828], [5.995, 10.593, 2.107], [12.915, 8.388, 13.454], [3.193, 11.735, 6.24], [4.869, 12.41, 3.062], [3.742, 0.317, 1.712], [0.891, 1.823, 4.119], [7.274, 7.208, 13.286], [3.629, 3.969, 2.844], [1.296, 3.639, 8.386], [5.52, 9.991, 8.565], [11.404, 12.583, 3.498], [5.303, 0.584, 8.715], [1.619, 6.359, 10.698], [0.985, 4.086, 4.877], [3.096, 1.752, 3.463], [8.798, 2.796, 8.296], [13.306, 12.055, 6.076], [11.979, 5.055, 10.73], [5.151, 10.353, 6.227], [0.046, 0.806, 6.003], [1.205, 1.3, 7.976], [9.713, 5.703, 10.617], [5.52, 6.656, 10.343], [12.492, 5.044, 5.057], [7.927, 13.322, 5.735], [5.206, 12.413, 11.927], [7.319, 11.091, 5.436]]}}, "structure_relaxed_by_dft": {"cubic_cell_side_angstrom": 13.61, "positions_angstrom": {"Ge": [[7.468, 0.865, 7.843], [10.062, 7.113, 4.732], [11.372, 1.681, 5.836], [6.862, 0.037, 3.595], [11.415, 13.6, 9.495], [11.161, 2.205, 1.895], [7.215, 7.16, 2.018], [7.928, 7.886, 5.738], [7.073, 2.167, 2.371], [5.663, 10.566, 13.296], [1.779, 10.375, 0.203], [9.511, 6.683, 12.769], [6.7, 8.681, 9.752], [5.309, 1.82, 0.713], [7.59, 7.12, 8.085], [12.139, 12.218, 12.401], [9.019, 0.993, 1.321], [5.798, 12.163, 9.629], [7.229, 4.697, 2.747], [10.414, 10.959, 0.166], [9.076, 4.818, 4.406], [7.342, 9.354, 12.013], [3.734, 9.02, 13.159], [3.397, 7.861, 10.999], [10.608, 8.508, 0.56], [3.327, 0.419, 7.215], [10.999, 3.375, 4.08], [9.257, 8.335, 2.711], [13.379, 6.287, 12.286], [12.89, 0.707, 2.616], [6.27, 0.934, 12.28], [8.114, 10.628, 3.181]], "Se": [[11.26, 12.03, 7.304], [2.914, 13.056, 11.83], [11.533, 5.366, 6.988], [9.685, 4.776, 0.61], [4.449, 1.613, 5.454], [3.052, 9.775, 9.578], [9.263, 10.699, 11.664], [2.477, 4.52, 6.574], [3.924, 3.773, 0.569], [12.398, 7.024, 4.002], [8.69, 9.887, 6.923], [12.012, 2.792, 11.755], [2.671, 11.83, 3.963], [0.123, 0.168, 0.338], [5.262, 4.9, 4.142], [5.32, 2.217, 10.434], [5.949, 5.668, 12.267], [0.474, 7.141, 8.869], [8.674, 0.869, 12.544], [5.621, 5.64, 8.452], [0.025, 10.166, 12.035], [11.056, 2.285, 8.188], [8.138, 12.763, 9.435], [0.517, 8.988, 1.71], [0.264, 0.17, 9.707], [3.714, 7.55, 1.437], [8.435, 3.85, 10.264], [4.589, 8.398, 5.063], [9.886, 7.246, 9.048], [12.693, 10.857, 4.222], [2.399, 4.194, 10.329], [7.878, 4.023, 6.394], [1.234, 10.766, 7.12], [1.943, 5.338, 3.188], [13.541, 4.978, 0.672]], "Si": [[2.239, 12.784, 0.404], [9.516, 12.268, 2.031], [10.233, 13.253, 5.523], [13.061, 5.077, 8.664], [11.686, 3.768, 0.204], [5.32, 8.466, 2.808], [5.977, 10.613, 2.085], [12.893, 8.381, 13.499], [3.135, 11.782, 6.201], [4.86, 12.358, 3.178], [3.844, 0.27, 1.78], [0.932, 1.773, 4.116], [7.297, 7.259, 13.224], [3.684, 3.895, 2.832], [1.303, 3.681, 8.35], [5.158, 10.08, 8.635], [11.362, 12.582, 3.505], [5.23, 0.677, 8.723], [1.569, 6.351, 10.711], [1.04, 4.054, 4.821], [3.163, 1.698, 3.54], [8.776, 2.908, 8.189], [13.281, 12.068, 6.082], [12.039, 4.885, 10.789], [5.103, 10.38, 6.238], [0.018, 0.801, 5.996], [1.165, 1.345, 7.964], [9.868, 5.653, 10.605], [5.408, 6.815, 10.365], [12.56, 4.987, 4.956], [7.896, 13.355, 5.734], [5.152, 12.452, 11.943], [7.334, 11.085, 5.566]]}}, "run_times": ["melt and quench on a learned NEP in LAMMPS, and an anneal on PET-MAD-S 1.6, 6 runs (100 atoms): 1,029 to 1,521 s each on 4 vCPUs (AMD EPYC).", "r²SCAN+rVV10 relaxation in VASP, 6 runs (100 atoms): 286 to 1,026 s each on 16 vCPUs (AMD EPYC).", "r²SCAN response to a field in VASP, with no result: 5,083 s on 16 vCPUs (AMD EPYC).", "r²SCAN+rVV10 elastic constants in VASP, 6 runs (100 atoms): 559 to 1,486 s each on 16 vCPUs (AMD EPYC, Intel Xeon).", "HSE06 levels in VASP, 4 runs (100 atoms): 122 to 152 s each on 16 vCPUs (AMD EPYC).", "r²SCAN optical spectrum in VASP, 4 runs (100 atoms): 481 to 720 s each on 16 vCPUs (AMD EPYC).", "r²SCAN response to a field in VASP, 3 runs (100 atoms): 771 to 2,240 s each on 16 vCPUs (AMD EPYC, Intel Xeon).", "r²SCAN+rVV10 force constants in VASP, 3 runs (100 atoms): 390 to 545 s each on 16 vCPUs (AMD EPYC)."]}